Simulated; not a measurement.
{"formula": "AgMgInF6", "space_group": "P4_2nm", "property": "Seebeck coefficient against doping and temperature", "of": {"carriers": "electrons"}, "method": {"name": "Boltzmann equation at a constant relaxation time, on r²SCAN's bands with spin–orbit coupling", "program": "The DFT code and BoltzTraP2 26.3.1", "known_error": "In our only tests with gaps over 1 eV in r²SCAN, on three oxides and TiCoSb, whose gaps reach 2.2 eV, it fell short of all 14 measured coefficients, typically by a third. Our checks add no k-points between the lines that a note describes, so a value can occasionally be off by several times what they show, above all where many bands cross near an edge, as in a supercell."}, "notes": ["Each mass is that of one parabolic band with as many electrons and the same conductivity or Seebeck coefficient.", "The values without an axis are for grains of all orientations side by side.", "While one sign of carrier conducts, the coefficient depends on how the relaxation time changes with energy, and not on its length. The second set of values has scattering in proportion to the density of states, which in doped crystals missed measurements by more, nearly always falling short, and sometimes had the wrong sign.", "The highest power factor is sought among the dopings of 10¹⁷ to 10²¹ per cm³ that give the coefficient the carriers' own sign, and leave the Fermi level within 0.5 eV of the gap.", "Doping only moves the Fermi level in the static crystal's bands, which is crude at 10²¹ per cm³. Phonon drag and polarons are left out, and whether the crystal can be so doped or so heated isn't calculated.", "The remaining notes are on the crystal's structure and ground state.", "r²SCAN puts Cu's and Ag's filled d levels too high, so such a compound's gap is typically 1 to 2 eV too narrow, and can close."], "caution": "Some of these results are doubtful; see the notes after them.", "structure": {"cell": {"a": 5.036, "c": 9.84}, "sites": [["Ag", "2a", 0, 0, 0], ["Mg", "2a", 0, 0, 0.3309], ["In", "2a", 0, 0, 0.6697], ["F", "4c", 0.1721, 0.1721, 0.4954], ["F", "4c", 0.2102, 0.2102, 0.1954], ["F", "4c", 0.2222, 0.2222, 0.8083]], "relaxed_in": "r²SCAN", "starting_structure": "a calculated one from the Alexandria database"}, "values": {"net_doping_per_cm3": [1e+18, 1e+19, 1e+20, 1e+21], "seebeck_coefficient_microvolt_per_K": {"300 K": [-410, -218, -71, null], "600 K": [-500, -304, -128, null], "900 K": [-553, -356, -171, null]}, "seebeck_coefficient_with_scattering_by_density_of_states_microvolt_per_K": {"300 K": [-366, -178, -47, null], "600 K": [-454, -259, -93, null], "900 K": [-505, -309, -129, null]}, "seebeck_coefficient_by_axis_microvolt_per_K": {"a": {"300 K": [-410, -218, -71, null], "600 K": [-500, -304, -128, null], "900 K": [-553, -356, -170, null]}, "c": {"300 K": [-410, -219, -71, null], "600 K": [-500, -304, -128, null], "900 K": [-554, -357, -172, null]}}, "conductivity_over_relaxation_time_1e18_per_ohm_m_s": {"300 K": [0.053, 0.53, 5.2, null], "600 K": [0.052, 0.52, 5.1, null], "900 K": [0.051, 0.51, 5.0, null]}, "conductivity_over_relaxation_time_by_axis_1e18_per_ohm_m_s": {"a": {"300 K": [0.053, 0.53, 5.1, null], "600 K": [0.052, 0.52, 5.0, null], "900 K": [0.051, 0.51, 5.0, null]}, "c": {"300 K": [0.055, 0.54, 5.3, null], "600 K": [0.054, 0.53, 5.2, null], "900 K": [0.053, 0.52, 5.2, null]}}, "fermi_level_above_the_conduction_band_bottom_eV": {"300 K": [-0.06, 0.01, 0.14, null], "600 K": [-0.17, -0.04, 0.13, null], "900 K": [-0.3, -0.12, 0.1, null]}, "conductivity_mass_in_electron_masses": {"300 K": [0.53, 0.53, 0.54, null], "600 K": [0.54, 0.54, 0.55, null], "900 K": [0.55, 0.55, 0.56, null]}, "seebeck_mass_in_electron_masses": {"300 K": [0.52, 0.52, 0.53, null], "600 K": [0.53, 0.53, 0.53, null], "900 K": [0.53, 0.53, 0.53, null]}, "highest_power_factor_over_relaxation_time_1e10_W_per_m_K2_s": {"300 K": 3.0, "600 K": 8.4, "900 K": 15}, "doping_at_that_power_factor_per_cm3": {"300 K": 3e+19, "600 K": 9e+19, "900 K": 2e+20}, "seebeck_coefficient_at_that_power_factor_microvolt_per_K": {"300 K": -130, "600 K": -133, "900 K": -132}, "gap_of_these_bands_eV": 2.05}, "ground_state": {"method": "r²SCAN", "program": "dft", "energy_above_hull_meV_per_atom": 39, "magnetic_order": "none"}, "notes_on_the_results": {"notes": ["The bands have a gap of 2.05 eV, against a gap of 2.11 eV without spin–orbit coupling.", "Within 0.3 eV of their bottom, the conduction bands have minima at Γ (one valley).", "The sums count the calculated bands' states within 1.2 eV of the band edges, with BoltzTraP2's limit on the Fermi function's argument (fd._FD_XMAX) set to 60. For the second set, our script finds the mean squared velocity at each energy in bins of 0.005 meV, on up to eight randomly shifted k-meshes.", "BoltzTraP2 interpolated the bands from 468 k-points that symmetry leaves distinct, and misses further points near the edges by about 1 meV. The crystal's lattice planes lie up to 9.8 Å apart, so each k-point near a band edge was put on a line of 16 across the zone, at right angles to those planes. As a check, the sums were repeated with lines of half as many, and with a Fourier series that is smoother from one line to the next, each time with other random shifts. That changes the given tables of Seebeck coefficients and conductivities by 2% or less, with a coefficient's size taken as at least 86 μV/K and at most 500.", "A null Seebeck coefficient at one doping is where the Fermi level would lie over 0.5 eV beyond the gap, which wasn't calculated."]}, "run_times": {"this_property": ["r²SCAN+SOC single point with band energies, 3 runs (18 atoms, 75 k-points): from 23 s (bands at 17 k-points) to 1.7 min (bands at 126 k-points) on 16 vCPUs (Intel Xeon), summing to 2.5 min.", "r²SCAN+SOC single point with band energies, 2 runs (18 atoms, 75 k-points): 3.4 min (bands at 173 k-points) and 7.3 min (bands at 172 k-points) on 16 vCPUs (Intel Xeon).", "BoltzTraP2, band interpolation and Boltzmann transport, 3 runs (18 atoms, 20 bands): from 29 s (256 irreducible k-points) to 31 s (468 irreducible k-points) on 4 vCPUs (AMD EPYC), summing to 90 s.", "BoltzTraP2, band interpolation and search for valleys (18 atoms, 20 bands, 129 irreducible k-points): 2 s on 4 vCPUs (Intel Xeon).", "Together these used 3.6 vCPU-hours."]}}